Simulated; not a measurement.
{"formula": "Cs3RbTc2O8", "space_group": "C2/m", "property": "refractive index and optical absorption", "method": {"name": "r²SCAN by independent particles, moved to HSE06's gap, without excitons, local fields, phonons or spin–orbit coupling", "program": "dft", "known_error": "We have no test on magnets, and in our tests on 54 other crystals with direct gaps over 1.2 eV, it missed the refractive index measured below the gap by 3% on average."}, "notes": ["The onsets share the error of HSE06's gap. In our one test on a magnet of a 4d or 5d metal HSE06's gap was about 2 eV wider than the measured one, and in 44 magnetic insulators of 3d metals it missed by 0.7 eV on average.", "Coordinates of k are in the reciprocal axes of the conventional cell.", "The remaining notes are on the crystal's structure and ground state.", "r²SCAN can choose the wrong magnetic order, or give one to a crystal that really has none."], "caution": "Some of these results are doubtful; see the notes after them.", "values": {"refractive_index_at_long_wavelengths": 1.83, "electronic_permittivity": 3.34, "refractive_index_at_589_nm": 1.62, "refractive_index_at_589_nm_by_polarisation": {"at 8° from a": 1.44, "along b": 1.67, "nearly perpendicular to the ab plane": 1.73}, "birefringence_at_long_wavelengths": 0.026, "birefringence_at_589_nm": 0.293, "abbe_number": null, "onset_of_direct_absorption_at_1_per_μm_eV": 1.63, "onset_above_band_gap_eV": 0.08, "onset_of_direct_absorption_at_10_per_μm_eV": 5.34, "direct_absorption_at_589_nm_per_μm": 0.016, "efficiency_of_an_ideal_solar_cell_0.5_μm_thick_by_direct_absorption_percent": 13.6}, "structure": {"cell": {"a": 11.264, "b": 6.538, "c": 8.482, "beta": 90.3}, "sites": [["Cs", "2a", 0, 0, 0], ["Cs", "4i", 0.3344, 0, 0.3372], ["Rb", "2c", 0, 0, 0.5], ["Tc", "4i", 0.3324, 0, 0.7925], ["O", "4i", 0.1839, 0, 0.7197], ["O", "4i", 0.3238, 0, 0.998], ["O", "8j", 0.0933, 0.2851, 0.2881]], "relaxed_in": "r²SCAN", "starting_structure": "a calculated one from the Alexandria database"}, "ground_state": {"method": "r²SCAN", "program": "dft", "energy_above_hull_meV_per_atom": 7, "magnetic_order": "ferromagnetic", "kind_of_order_is_decided_in_this_method": false}, "notes_on_the_results": {"notes": ["Every transition is moved up by 1.40 eV, which makes the least direct gap 1.57 eV, as in HSE06. That is also its band gap, to within 0.02 eV.", "The transition across r²SCAN's least direct gap, at the zone-boundary point k = (1, 0, 0), is forbidden or nearly so: its Kane energy 2|p|²/m is under 0.01 eV. No transition at that point up to 3.0 eV higher has a mean Kane energy of 1 eV.", "Some polarisation reaches 1 per μm at 1.61 eV, and at 1.73 eV all of them do, a spread of 0.12 eV. The first polarisation lies along b and the last at 23° from c, 90° apart.", "Up to 9 eV, the mean ε₂, smoothed by 0.1 eV, has 5 peaks, of which the lowest in energy and the most prominent are 1.3 at 1.9 eV, 3.0 at 5.5 eV, 3.5 at 6.3 eV and 3.4 at 7.8 eV.", "Light of 589 nm lies above the direct gap, so the index there is the real part of a complex one, which we haven't tested and which can change fast with the wavelength. The mean index doesn't rise from 656 nm to 486, where it is 1.86 and 1.79, so it has no Abbe number.", "Sunlight (AM1.5G) offers 27.1 mA/cm² above the band gap of 1.56 eV, of which a film 500 nm thick on a mirror, with no reflection at its front, absorbs 12.0. With only the radiative loss of a perfect absorber with that gap, a film's efficiency would be 13.6%. That is as uncertain as the absorption near the edge.", "The shift exceeds the gap that it corrects, so the strength of the absorption near the edge is uncertain. Where that absorption is strong, the index is uncertain too, even at long wavelengths. In a magnet one shift for all transitions is crude, and those within an ion's own shell, which colour many such crystals, are missing.", "HSE06 can hold up moments and open a false gap in a compound of a 4d or 5d metal that is really a metal, as many ruthenates and molybdates are.", "The remaining notes are on the crystal's structure and ground state.", "The crystal's relaxation began in space group P-3m1 with 14 atoms in the primitive cell, and didn't keep that symmetry.", "The magnetic order is undecided, since the lowest states are too close to rank with confidence.", "Without a U, the gap in r²SCAN of a compound with moments on an open d shell can be several times too narrow."]}, "run_times": {"this_property": ["HSE06 single point with band energies (14 atoms, 24 k-points, bands at 2 k-points, spin-polarised): 41 s on 16 vCPUs (Intel Xeon).", "r²SCAN single point with independent-particle optics (14 atoms, 144 k-points, 72-point k-mesh for the optics, 127 bands, k·p interpolation between the k-points, spin-polarised): 56 s on 16 vCPUs (Intel Xeon).", "r²SCAN single point with independent-particle optics (14 atoms, 144 k-points, 1 k-point for the optics, 28 empty bands, spin-polarised): 39 s on 16 vCPUs (Intel Xeon).", "Together these used 36 vCPU-minutes."]}}